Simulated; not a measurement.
{"formula": "AuSe6Br2", "space_group": "P-1", "property": "effective masses", "method": {"name": "r²SCAN+rVV10 without spin–orbit coupling or phonons, as the bare bands' conductivity masses, averaged over each edge's carriers at 300 K", "program": "The DFT code and BoltzTraP2 26.3.1", "known_error": "We have no test on magnets, whose masses depend strongly on the functional."}, "notes": ["A carrier's mass is the harmonic mean over directions.", "The distance to the next band is the least at one k-point, among the states within 0.1 eV of the edge.", "The moments are held in their order, which a real crystal may have lost at 300 K. Another order, even of nearly the same energy, can halve or double a heavy mass.", "The remaining notes are on the crystal's structure and ground state.", "A non-collinear magnetic order, of which none was calculated, may be lower.", "r²SCAN+rVV10 can choose the wrong magnetic order, or give one to a crystal that really has none."], "caution": "Some of these results are doubtful; see the notes after them.", "values": {"electron_mass_mₑ": 2.7, "electron_masses_by_direction_mₑ": {"at 15° from [10−1]": 1.6, "at 20° from the normal to the ac plane": 2.9, "at 20° from a": 8.9}, "electron_density_of_states_mass_mₑ": 4.2, "effective_density_of_conduction_states_at_300_K_per_cm3": 2.2e+20, "distance_to_the_next_conduction_band_of_its_spin_eV": 0.77, "hole_mass_mₑ": 1.7, "hole_masses_by_direction_mₑ": {"at 7° from [10−1]": 0.8, "at 22° from [1−11]": 2.6, "at 21° from [110]": 9.4}, "hole_density_of_states_mass_mₑ": 3.8, "effective_density_of_valence_states_at_300_K_per_cm3": 1.8e+20, "distance_to_the_next_valence_band_of_its_spin_eV": 0.36}, "structure": {"cell": {"a": 4.299, "b": 7.752, "c": 8.038, "alpha": 66.51, "beta": 87.55, "gamma": 83.39}, "sites": [["Au", "1a", 0, 0, 0], ["Se", "2i", 0.0752, 0.516, 0.7634], ["Se", "2i", 0.1637, 0.7223, 0.2888], ["Se", "2i", 0.1562, 0.2231, 0.4809], ["Br", "2i", 0.429, 0.8392, 0.8493]], "relaxed_in": "r²SCAN+rVV10", "starting_structure": "a calculated one, made by putting other elements into a structure from the Materials Project or the Crystallography Open Database and relaxing it with the learned potential PET-OMat"}, "ground_state": {"method": "r²SCAN+rVV10", "program": "dft", "energy_above_hull_meV_per_atom": 27, "magnetic_order": "antiferromagnetic"}, "notes_on_the_results": {"notes": ["The gap of these bands, 0.28 eV, is well under HSE06's, 0.87, so their edges may be other states than the real ones, or have other shapes.", "The magnetic cell is twice as large as the crystal's primitive cell. That folds the bands, so the next band can be the same one, brought from another wavevector.", "A check of the slopes at some points suggests that the interpolation makes the electrons about 8% too heavy.", "The remaining notes are on the crystal's structure and ground state.", "In r²SCAN+rVV10, a gap as narrow as this crystal's is often half the real one, or less."]}, "run_times": {"this_property": ["r²SCAN+rVV10 single point with band energies, 6 runs (18 atoms, 180 k-points, spin-polarised): from 44 s (bands at 2 k-points) to 2.2 min (bands at 320 k-points) on 16 vCPUs, summing to 9.6 min.", "BoltzTraP2, band interpolation and Boltzmann transport (18 atoms, 6 bands, 598 irreducible k-points): 7 s on 4 vCPUs (AMD EPYC).", "Together these used 2.6 vCPU-hours."]}}